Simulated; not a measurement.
{"formula": "Th2AlH4", "space_group": "I4/mcm", "property": "Seebeck coefficient against doping and temperature", "of": {"carriers": "holes"}, "method": {"name": "Boltzmann equation at a constant relaxation time, on HSE06's bands with spin–orbit coupling, as our own script fitted them to its levels and r²SCAN's", "program": "The DFT code and BoltzTraP2 26.3.1", "known_error": "In our tests on five undoped semimetals at 300 K, it had the wrong sign in two, and missed the measured coefficients by 8 to 79 μV/K, while it gave another, Fe₂VAl, a false gap of about 1 eV. In later tests with the DFT code on ScAs and WSi₂, whose bands overlap by over 1 eV, it had the right signs, and missed their small coefficients by up to 7 μV/K. Our only test on a doped crystal whose bands overlap by over 0.1 eV in r²SCAN was Cu₃SbSe₄, which is really a semiconductor, and there it missed measured coefficients by up to 370 μV/K."}, "notes": ["Each mass is that of one parabolic band with as many holes and the same conductivity or Seebeck coefficient. Those are of the holes alone, and count the undoped crystal's own among them.", "The values without an axis are for grains of all orientations side by side.", "While one sign of carrier conducts, the coefficient depends on how the relaxation time changes with energy, and not on its length. The second set of values has scattering in proportion to the density of states, which in doped crystals missed measurements by more, nearly always falling short, and sometimes had the wrong sign. Among undoped semimetals it had the measured sign in CoSi, NbP, NbAs, TaAs and ScAs, but on r²SCAN's bands not in Fe₂VAl.", "Doping only moves the Fermi level in the static crystal's bands, which is crude at 10²¹ per cm³. Phonon drag and polarons are left out, and whether the crystal can be so doped or so heated isn't calculated."], "caution": "Some of these results are doubtful; see the notes after them.", "structure": {"cell": {"a": 7.645, "c": 6.501}, "sites": [["Th", "8h", 0.1646, 0.6646, 0], ["Al", "4a", 0, 0, 0.25], ["H", "16l", 0.1292, 0.6292, 0.35]], "relaxed_in": "r²SCAN", "starting_structure": "a calculated one from the Materials Project"}, "values": {"net_doping_per_cm3": [1e+18, 1e+19, 1e+20, 1e+21], "seebeck_coefficient_microvolt_per_K": {"300 K": [4, 4, 4, 4], "600 K": [7, 7, 7, 7], "900 K": [7, 7, 8, 8]}, "seebeck_coefficient_with_scattering_by_density_of_states_microvolt_per_K": {"300 K": [1, 1, 2, 3], "600 K": [2, 2, 2, 0], "900 K": [5, 5, 5, 2]}, "seebeck_coefficient_by_axis_microvolt_per_K": {"a": {"300 K": [1, 1, 1, 0], "600 K": [0, 0, 0, 0], "900 K": [-1, -1, -1, 0]}, "c": {"300 K": [8, 8, 8, 8], "600 K": [15, 15, 15, 13], "900 K": [17, 17, 17, 16]}}, "conductivity_over_relaxation_time_1e18_per_ohm_m_s": {"300 K": [260, 260, 260, 270], "600 K": [260, 260, 260, 270], "900 K": [260, 260, 260, 270]}, "conductivity_over_relaxation_time_by_axis_1e18_per_ohm_m_s": {"a": {"300 K": [210, 210, 210, 210], "600 K": [210, 210, 210, 210], "900 K": [210, 210, 210, 210]}, "c": {"300 K": [370, 370, 380, 410], "600 K": [370, 370, 380, 410], "900 K": [380, 380, 380, 400]}}, "undoped_seebeck_coefficient_microvolt_per_K": {"300 K": 4, "600 K": 7, "900 K": 7}, "undoped_seebeck_coefficient_with_scattering_by_density_of_states_microvolt_per_K": {"300 K": 1, "600 K": 2, "900 K": 5}, "undoped_seebeck_coefficient_by_axis_microvolt_per_K": {"a": {"300 K": 1, "600 K": 0, "900 K": -1}, "c": {"300 K": 8, "600 K": 15, "900 K": 17}}, "undoped_conductivity_over_relaxation_time_1e18_per_ohm_m_s": {"300 K": 260, "600 K": 260, "900 K": 260}, "undoped_conductivity_over_relaxation_time_by_axis_1e18_per_ohm_m_s": {"a": {"300 K": 210, "600 K": 210, "900 K": 210}, "c": {"300 K": 370, "600 K": 370, "900 K": 380}}, "undoped_carriers_of_each_sign_per_cm3": {"300 K": 1.6e+21, "600 K": 1.6e+21, "900 K": 1.7e+21}, "fermi_level_below_the_valence_band_top_eV": {"300 K": [0.34, 0.35, 0.35, 0.42], "600 K": [0.34, 0.34, 0.35, 0.42], "900 K": [0.34, 0.34, 0.35, 0.42]}, "conductivity_mass_in_electron_masses": {"300 K": [0.29, 0.29, 0.3, 0.34], "600 K": [0.3, 0.3, 0.31, 0.36], "900 K": [0.33, 0.33, 0.33, 0.37]}, "seebeck_mass_in_electron_masses": {"300 K": [0.91, 0.91, 0.91, 0.9], "600 K": [0.93, 0.93, 0.92, 0.87], "900 K": [0.94, 0.94, 0.93, 0.87]}, "highest_power_factor_over_relaxation_time_1e10_W_per_m_K2_s": {"300 K": 0.53, "600 K": 1.4, "900 K": 1.8}, "doping_at_that_power_factor_per_cm3": {"300 K": 6e+20, "600 K": 5e+20, "900 K": 9e+20}, "seebeck_coefficient_at_that_power_factor_microvolt_per_K": {"300 K": 4, "600 K": 7, "900 K": 8}, "overlap_of_these_bands_eV": 1.28}, "ground_state": {"method": "r²SCAN", "program": "dft", "energy_above_hull_meV_per_atom": 43, "magnetic_order": "none"}, "notes_on_the_results": {"notes": ["The bands are r²SCAN's, corrected by a fit to HSE06's own levels at 96 k-points. Near the edges the fit misses a point that is left out of it by about 18 meV, on average.", "The bands have an overlap of 1.28 eV, against an overlap of 1.04 eV in r²SCAN with spin–orbit coupling. A narrow gap or an overlap can change much with the method, and these results with it. HSE06 places f bands only roughly, so these results would be unreliable if the narrow f bands of Th lay near a band edge, which this calculation doesn't tell.", "Within 0.3 eV of their top, the valence bands have maxima at a point near k = (0.11, 0.11, 0.11) (8 valleys) and at a point near k = (0.5, 0.25, 0.5) (8 valleys, 0.08 eV lower). Here k is in the reciprocal axes of the conventional cell. Valleys with a barrier of under 15 meV between them count as one.", "BoltzTraP2 interpolated the bands from 669 k-points that symmetry leaves distinct, and misses further points in and around the overlap by about 11 meV.", "If the real crystal has a gap, even HSE06 may leave it too narrow or closed, since the structure was relaxed without one, which can move the bonds that set it.", "The undoped crystal's own electrons and holes change the coefficient by 10 μV/K or more up to 10²¹ per cm³ at 300 K, up to 10²¹ at 600 K and up to 10²¹ at 900 K, and the second set's often at heavier doping and lower temperature too. Those values hang on the overlap, and on giving electrons and holes the same relaxation time.", "The undoped values hang on the overlap, and the coefficient above all on the assumption that electrons and holes have the same relaxation time.", "The highest power factor is sought among the dopings of 10¹⁷ to 10²¹ per cm³ that give the coefficient the carriers' own sign, and leave the Fermi level within 0.5 eV of the overlap. At 300, 600 and 900 K its coefficient is under 100 μV/K in size, so the carriers' own conduction of heat would leave a poor thermoelectric."]}, "run_times": {"this_property": ["r²SCAN+SOC single point with band energies, 10 runs (14 atoms, 256 k-points): from 9 s (bands at 8 k-points) to 42 s (bands at 159 k-points) on 16 vCPUs (AMD EPYC), summing to 3.8 min.", "Gaussian-process model of a hybrid's correction to the bands, 5 runs: 1 to 2 s each on 4 vCPUs (Intel Xeon), summing to 9 s.", "HSE06+SOC single point with band energies, 4 runs (14 atoms, 32 k-points, light settings): from 87 s (bands at 20 k-points) to 2.0 min (bands at 27 k-points) on 16 vCPUs (AMD EPYC), summing to 6.6 min.", "BoltzTraP2, band interpolation and Boltzmann transport (14 atoms, 12 bands, 669 irreducible k-points): 14 s on 4 vCPUs (Intel Xeon).", "BoltzTraP2, band interpolation and search for valleys (14 atoms, 12 bands, 669 irreducible k-points): 10 s on 4 vCPUs (Intel Xeon).", "Together these used 2.8 vCPU-hours."]}}